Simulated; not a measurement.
{"conductor": "RhSi (MnP type)", "space_group": "Pnma (62)", "shape": "a free-standing (010) film", "atoms_in_the_bare_cut's_repeat": "Rh12Si12", "nominal_thickness_nm_at_r²SCAN's_lattice": 0.93, "series": ["The (010) films of RhSi (MnP type)"], "about": "The ballistic conductance counts the channels that are open along the current, with the atoms at rest. It's the most that this perfect periodic structure could pass, with ideal contacts, and isn't a resistivity: a real line conducts far less once it's longer than a mean free path, and roughness can scatter its surface's states most.", "method": "Plane-wave PAW DFT in VASP, in r²SCAN, PBEsol, RPBE and PBEsol+SOC, at 450 eV, with the datasets Si and Rh_pv, about 15 Å of vacuum and no dipole correction. The structure is r²SCAN's, and in PBEsol and RPBE it's scaled evenly to that method's own bulk volume, without being relaxed again. PBEsol+SOC adds spin–orbit coupling to PBEsol's converged potential, without further self-consistency. The self-consistent run, which gives the work function, has a Gaussian smearing of 0.06 eV, and k-points that span 60 Å or more. In its fixed potential we took the bands and their slopes at 72 k-points in r²SCAN. Our own script then continued each level linearly across its cell of that mesh, found the chemical potential at 300 K, and averaged the number of open channels over the electrons' energies. The bulk's values are calculated likewise, along the same direction. The nominal thickness is that of a layer that holds the conductor's atoms at the bulk's mean volume for an atom. The excess energy is at 0 K, over as much of the bulk crystal as its atoms make. 1 fΩ m² is 10⁻¹⁵ Ω m², and one quantum is 77.5 µS.", "structure_found_by": "It's a flat cut through the crystal. It keeps r²SCAN's bulk lattice along its plane, in the shortest repeat. PBEsol relaxed all its atoms, both as cut and from a shaken start with no symmetry. The shaken one ended no lower, to within 8 meV, so r²SCAN then relaxed the other. Longer repeats and other packings weren't searched, so it needn't be the lowest form, and a real film might reconstruct or break up. r²SCAN's relaxation has 0.1 eV of smearing, and k-points that span 40 Å or more. With those it also tried a start with parallel moments and one with mixed signs. No moment of 0.1 μB stayed that lowers the cell by 3 meV, so the final runs start with no spin.", "tests": "Our sums gave free electrons' exact conductance within 1% in one, two and three dimensions, but they can miscount at a node or a small gap, usually upwards, unless the mesh there is very fine. Several metals' bulk conductances are within about 1% of those that a second code, our DFT code, gave by another method, and CoSi's and CuAl2's within 3%. A finer mesh moved most tested bulks' by at most about 1%. In seven films, of Cu, Ru, Mo, NiAl, MoP, CoSi and NbAs, a cutoff of 600 eV, 5 Å more vacuum, denser k-points or a finer mesh for the bands moved r²SCAN's conductance by at most 1.1%, its excess energy by 0.4% and its work function by 0.03 eV (0.7%). ", "lab_check": "The conductance hasn't been checked against measurements. The work functions missed our check, on 24 clean faces of ten elements, in films of 1.5 nm or more, against Derry, Kern and Worth's recommended values (as arXiv:1902.07811 quotes them). On average r²SCAN's were 0.28 eV (5.9%) off, PBEsol's 0.20 eV (4.2%) and RPBE's 0.41 eV (8.7%), mostly too low, where our mark was 5%. Their changes between faces were 38 to 43% off, against a mark of 35%, though about 89% had the right sign.", "results": {"r²SCAN": {"ballistic_conductance_along": {"[100]": {"in_quanta_of_2e2_over_h_per_nm_of_width": 3.21, "per_area_of_the_cross_section_per_fOhm_m2": 0.268, "the_bulk's_per_fOhm_m2": 0.117, "over_the_bulk's": 2.3, "quanta_with_the_chemical_potential_shifted_by_eV": {"-0.2": 2.72, "-0.1": 2.82, "+0.1": 3.25, "+0.2": 3.52}}, "[001]": {"in_quanta_of_2e2_over_h_per_nm_of_width": 2.27, "per_area_of_the_cross_section_per_fOhm_m2": 0.19, "the_bulk's_per_fOhm_m2": 0.239, "over_the_bulk's": 0.794, "quanta_with_the_chemical_potential_shifted_by_eV": {"-0.2": 2.58, "-0.1": 2.24, "+0.1": 2.29, "+0.2": 2.61}}}, "density_of_states_at_the_chemical_potential_per_eV_and_atom_of_the_conductor": 0.356, "the_bulk's_density_of_states": 0.266, "work_function_eV": 4.83, "excess_energy_eV_per_atom": 0.343, "excess_energy_per_nominal_surface_J_m2": 1.86}, "PBEsol": {"lengths_scaled_by": 0.9957, "ballistic_conductance_along": {"[100]": {"in_quanta_of_2e2_over_h_per_nm_of_width": 3.11, "per_area_of_the_cross_section_per_fOhm_m2": 0.261, "the_bulk's_per_fOhm_m2": 0.119, "over_the_bulk's": 2.18, "quanta_with_the_chemical_potential_shifted_by_eV": {"-0.2": 2.77, "-0.1": 2.75, "+0.1": 3.29, "+0.2": 3.56}}, "[001]": {"in_quanta_of_2e2_over_h_per_nm_of_width": 2.31, "per_area_of_the_cross_section_per_fOhm_m2": 0.194, "the_bulk's_per_fOhm_m2": 0.24, "over_the_bulk's": 0.808, "quanta_with_the_chemical_potential_shifted_by_eV": {"-0.2": 2.79, "-0.1": 2.53, "+0.1": 2.28, "+0.2": 2.56}}}, "density_of_states_at_the_chemical_potential_per_eV_and_atom_of_the_conductor": 0.383, "the_bulk's_density_of_states": 0.284, "work_function_eV": 4.85, "excess_energy_eV_per_atom": 0.368, "excess_energy_per_nominal_surface_J_m2": 2.02}, "RPBE": {"lengths_scaled_by": 1.0105, "ballistic_conductance_along": {"[100]": {"in_quanta_of_2e2_over_h_per_nm_of_width": 3.02, "per_area_of_the_cross_section_per_fOhm_m2": 0.25, "the_bulk's_per_fOhm_m2": 0.116, "over_the_bulk's": 2.16, "quanta_with_the_chemical_potential_shifted_by_eV": {"-0.2": 2.67, "-0.1": 2.7, "+0.1": 3.23, "+0.2": 3.63}}, "[001]": {"in_quanta_of_2e2_over_h_per_nm_of_width": 2.27, "per_area_of_the_cross_section_per_fOhm_m2": 0.187, "the_bulk's_per_fOhm_m2": 0.227, "over_the_bulk's": 0.824, "quanta_with_the_chemical_potential_shifted_by_eV": {"-0.2": 2.56, "-0.1": 2.3, "+0.1": 2.3, "+0.2": 2.62}}}, "density_of_states_at_the_chemical_potential_per_eV_and_atom_of_the_conductor": 0.395, "the_bulk's_density_of_states": 0.3, "work_function_eV": 4.64, "excess_energy_eV_per_atom": 0.286, "excess_energy_per_nominal_surface_J_m2": 1.52}, "PBEsol+SOC": {"lengths_scaled_by": 0.9957, "ballistic_conductance_along": {"[100]": {"in_quanta_of_2e2_over_h_per_nm_of_width": 2.74, "per_area_of_the_cross_section_per_fOhm_m2": 0.23, "the_bulk's_per_fOhm_m2": 0.118, "over_the_bulk's": 1.95, "quanta_with_the_chemical_potential_shifted_by_eV": {"-0.2": 2.67, "-0.1": 2.3, "+0.1": 3.21, "+0.2": 3.42}}, "[001]": {"in_quanta_of_2e2_over_h_per_nm_of_width": 1.99, "per_area_of_the_cross_section_per_fOhm_m2": 0.167, "the_bulk's_per_fOhm_m2": 0.236, "over_the_bulk's": 0.708, "quanta_with_the_chemical_potential_shifted_by_eV": {"-0.2": 2.83, "-0.1": 2.2, "+0.1": 2.26, "+0.2": 2.58}}}, "density_of_states_at_the_chemical_potential_per_eV_and_atom_of_the_conductor": 0.365, "the_bulk's_density_of_states": 0.286}}, "agreement_on_the_conductance_per_area": {"[100]": {"range_across_methods_as_percent_of_their_mean": 15, "it_is": "above the bulk's in every method"}, "[001]": {"range_across_methods_as_percent_of_their_mean": 15, "it_is": "below the bulk's in every method"}}, "inside_the_film": {"about": "In r²SCAN. The shares of the conductance along [100] weigh each state by its projections on the atoms' spheres, which favour d orbitals.", "layers": 6, "spacings_of_the_top_layers_in_the_bulk_and_here_A": [[1.545, 1.367], [1.545, 1.608], [1.545, 1.515]], "percent_of_the_conductance_by_layer_from_the_top": [["Rh2Si2", 23.7], ["Rh2Si2", 15.1], ["Rh2Si2", 11.3], ["Rh2Si2", 11.3], ["Rh2Si2", 15.1], ["Rh2Si2", 23.7]]}, "structure_in_r²SCAN": {"repeat_A": [[5.5466, 0.0, 0.0], [0.0, 6.3818, 0.0]], "currents'_directions": {"[100]": [1.0, 0.0, 0.0], "[001]": [0.0, -1.0, 0.0]}, "atoms_A": [["Rh", 5.468, -5.067, 7.628], ["Rh", 8.241, -4.506, 7.628], ["Si", 4.501, -2.954, 7.607], ["Si", 7.274, -0.237, 7.607], ["Rh", 5.566, -1.315, 8.979], ["Rh", 8.339, -1.875, 8.979], ["Si", 6.587, -3.561, 8.989], ["Si", 3.813, -6.012, 8.989], ["Rh", 5.521, -5.095, 10.597], ["Rh", 8.295, -4.478, 10.597], ["Si", 4.525, -2.832, 10.588], ["Si", 7.298, -0.359, 10.588], ["Rh", 5.572, -1.287, 12.103], ["Rh", 8.345, -1.904, 12.103], ["Si", 6.568, -3.55, 12.112], ["Si", 3.795, -6.023, 12.112], ["Rh", 5.528, -5.066, 13.721], ["Rh", 8.301, -4.506, 13.721], ["Si", 4.507, -2.821, 13.711], ["Si", 7.28, -0.37, 13.711], ["Rh", 5.625, -1.315, 15.072], ["Rh", 8.398, -1.876, 15.072], ["Si", 6.592, -3.427, 15.093], ["Si", 3.819, -6.145, 15.093]]}, "run_times": ["r²SCAN relaxation of a bulk crystal, in VASP, 2 runs (8 atoms): 137 to 360 s each on 16 vCPUs (AMD EPYC).", "r²SCAN bands of a bulk crystal, in VASP (8 atoms): 3,902 s on 32 vCPUs (AMD EPYC).", "PBEsol relaxation of a bulk crystal, in VASP, 2 runs (8 atoms): 53 to 428 s each on 16 vCPUs (AMD EPYC).", "PBEsol bands of a bulk crystal, in VASP (8 atoms): 1,360 s on 32 vCPUs (Intel Xeon).", "RPBE relaxation of a bulk crystal, in VASP, 2 runs (8 atoms): 86 to 319 s each on 16 vCPUs (AMD EPYC).", "RPBE bands of a bulk crystal, in VASP (8 atoms): 1,220 s on 32 vCPUs (AMD EPYC).", "PBEsol bands with spin–orbit coupling of a bulk crystal, in VASP (8 atoms): 7,324 s on 32 vCPUs (Intel Xeon).", "PBEsol relaxation of a film, in VASP, 2 runs (24 atoms): 430 to 1,242 s each on 32 vCPUs (Intel Xeon).", "r²SCAN relaxation of a film, in VASP (24 atoms): 888 s on 32 vCPUs (Intel Xeon).", "r²SCAN single point of a film, in VASP, 2 runs (24 atoms): 742 to 1,417 s each on 32 vCPUs (AMD EPYC, Intel Xeon).", "r²SCAN bands of a film, in VASP (24 atoms): 2,215 s on 32 vCPUs (AMD EPYC).", "r²SCAN single point of a bulk crystal, in VASP (8 atoms): 298 s on 16 vCPUs (AMD EPYC).", "PBEsol bands of a film, in VASP (24 atoms): 1,066 s on 32 vCPUs (AMD EPYC).", "PBEsol single point of a bulk crystal, in VASP (8 atoms): 124 s on 16 vCPUs (AMD EPYC).", "RPBE bands of a film, in VASP (24 atoms): 1,056 s on 32 vCPUs (AMD EPYC).", "RPBE single point of a bulk crystal, in VASP (8 atoms): 185 s on 16 vCPUs (AMD EPYC).", "PBEsol bands with spin–orbit coupling of a film, in VASP (24 atoms): 5,351 s on 32 vCPUs (AMD EPYC)."]}